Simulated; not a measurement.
{"formula": "TiNbPd2", "space_group": "P4/mmm", "property": "plasma frequency and Fermi velocity", "method": {"name": "r²SCAN", "program": "The DFT code and BoltzTraP2 26.3.1", "known_error": "In our tests on 28 metals, its plasma frequencies missed the measured ones by 13% in the median and were mostly too high, most of all in the magnets Fe and FeSn, at 1.7 and 2.6 times the measured."}, "notes": ["BoltzTraP2 interpolated the bands from 294 irreducible k-points. The sums over the Fermi surface are at 300 K, without spin–orbit coupling. The plasma frequency is Drude's, unscreened. All electrons are taken to have one mean free path λ, which isn't calculated. Correlations that make electrons heavier are left out."], "values": {"plasma_frequency_eV": 5.93, "rms_fermi_velocity_1e5_m_per_s": 4.46, "resistivity_times_mean_free_path_1e-16_ohm_m2": 6.71, "lowest_plasma_frequency_eV": 5.57, "highest_plasma_frequency_eV": 6.58, "resistivity_times_mean_free_path_along_best_axis_1e-16_ohm_m2": 5.87, "resistivity_times_mean_free_path_along_worst_axis_1e-16_ohm_m2": 7.22}, "structure": {"cell": {"a": 3.951, "c": 4.018}, "sites": [["Ti", "1a", 0, 0, 0], ["Nb", "1c", 0.5, 0.5, 0], ["Pd", "2e", 0, 0.5, 0.5]], "relaxed_in": "r²SCAN", "starting_structure": "a calculated one from the Alexandria database"}, "ground_state": {"method": "r²SCAN", "program": "dft", "energy_above_hull_meV_per_atom": 110, "magnetic_order": "none"}, "notes_on_the_results": {"notes": ["The plasma frequency is 5.57 eV in the ab plane and 6.58 along c, with a root mean square of 5.93. On their own k-mesh, these sums have 1.06 states per eV and atom at the Fermi level.", "The resistivity times λ is 7.22 × 10⁻¹⁶ Ω m² in the ab plane and 5.87 along c, with a harmonic mean of 6.71."]}, "run_times": {"this_property": ["r²SCAN single point with band energies, 3 runs (4 atoms, 686 k-points): from 8 s (bands at 120 k-points) to 15 s (bands at 320 k-points) on 4 vCPUs (Intel Xeon), summing to 37 s.", "BoltzTraP2, band interpolation and Boltzmann transport, 2 runs (4 atoms, 6 bands): 10 s (120 irreducible k-points) and 10 s (294 irreducible k-points) on 4 vCPUs (AMD EPYC).", "Together these used 3.8 vCPU-minutes."]}}